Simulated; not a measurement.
{"formula": "Cs3Tl2I2Br5", "space_group": "I4/mmm", "property": "Bader charges", "method": {"name": "r²SCAN+rVV10, with Bader's analysis of the density", "program": "our DFT code", "known_error": "In our tests on over 100 crystals, our DFT code's and VASP's mean charges of an element differed by 0.01 e in the median, and by about 0.3 e at most, in perchlorates, where our DFT code's match a calculation with all the electrons."}, "notes": ["A Bader charge is not an oxidation state: in a salt it's usually smaller, and in an alloy it also counts how the atoms share the space.", "Our own script averages the atoms' charges, and gives any maximum of the density on a bond between two like atoms of a non-metal or metalloid to those atoms.", "Electrons between the atoms, as in an electride, count as an atom's unless the density has a maximum there.", "The values leave out spin–orbit coupling."], "caution": "The crystal's structure or ground state is in some doubt; see the notes after the results.", "structure": {"cell": {"a": 5.738, "c": 30.126}, "sites": [["Cs", "2a", 0, 0, 0], ["Cs", "4e", 0, 0, 0.1736], ["Tl", "4e", 0, 0, 0.4031], ["I", "4e", 0, 0, 0.3004], ["Br", "2b", 0, 0, 0.5], ["Br", "8g", 0, 0.5, 0.092]], "relaxed_in": "r²SCAN+rVV10", "starting_structure": "a calculated one from the Alexandria database"}, "values": {"mean_charges_e": {"Cs": 0.86, "Tl": 0.84, "I": -0.63, "Br": -0.6}, "mean_basin_volumes_Å3": {"Cs": 41.6, "Tl": 23.1, "I": 60.0, "Br": 38.8}}, "ground_state": {"method": "r²SCAN+rVV10", "program": "our DFT code", "energy_above_hull_meV_per_atom": 27, "magnetic_order": "none"}, "notes_on_the_results": {"notes": ["The basins leave out 2% of the cell, where the density is under 0.001 electrons per bohr³.", "The remaining notes are on the crystal's structure and ground state.", "In our runs, under 1% of the halogen-rich crystals that began from a measured structure were metals without moments. So the real crystal may distort, split its valences or take moments, and have a gap, though HSE06 seldom opened one in such a metal's own structure."]}, "run_times": {"this_property": ["Our DFT code, r²SCAN+rVV10 single point with Bader charges (12 atoms, 243 k-points): 20 s on 16 vCPUs (Intel Xeon)."]}}